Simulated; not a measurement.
{"formula": "YZrRh", "space_group": "P-62m", "property": "Bader charges", "method": {"name": "r²SCAN, with Bader's analysis of the density", "program": "our DFT code", "known_error": "In our tests on over 100 crystals, our DFT code's and VASP's mean charges of an element differed by 0.01 e in the median, and by about 0.3 e at most, in perchlorates, where our DFT code's match a calculation with all the electrons."}, "notes": ["Sites are numbered by element in the order of the structure's list, and are given only where an element's atoms differ by 0.05 e or more.", "A Bader charge is not an oxidation state: in a salt it's usually smaller, and in an alloy it also counts how the atoms share the space.", "Our own script averages the atoms' charges, and gives any maximum of the density on a bond between two like atoms of a non-metal or metalloid to those atoms.", "Electrons between the atoms, as in an electride, count as an atom's unless the density has a maximum there."], "caution": "The crystal's structure or ground state is in some doubt; see the notes after the results.", "structure": {"cell": {"a": 6.979, "c": 4.747}, "sites": [["Y", "3f", 0.4121, 0, 0], ["Zr", "3g", 0.7406, 0, 0.5], ["Rh", "1a", 0, 0, 0], ["Rh", "2d", "1/3", "2/3", 0.5]], "relaxed_in": "r²SCAN", "starting_structure": "a calculated one from the Alexandria database"}, "values": {"mean_charges_e": {"Y": 1.53, "Zr": 1.03, "Rh": -2.57}, "charges_of_unlike_sites_e": {"Rh1": -2.77, "Rh2": -2.46}, "mean_basin_volumes_Å3": {"Y": 16.7, "Zr": 18.1, "Rh": 31.9}}, "ground_state": {"method": "r²SCAN", "program": "our DFT code", "energy_above_hull_meV_per_atom": 59, "magnetic_order": "none"}, "notes_on_the_results": {"notes": ["The remaining notes are on the crystal's structure and ground state.", "The crystal lies 59 meV per atom above another structure of this formula, one built by analogy with a form of YRhGe, in space group Pnma."]}, "run_times": {"this_property": ["Our DFT code, r²SCAN single point with Bader charges (9 atoms, 539 k-points): 30 s on 4 vCPUs (AMD EPYC)."]}}